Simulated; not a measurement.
{"formula": "Nb4Sn2CN", "space_group": "P-3m1", "property": "Bader charges", "method": {"name": "r²SCAN, with Bader's analysis of the density", "program": "our DFT code", "known_error": "In our tests on over 100 crystals, our DFT code's and VASP's mean charges of an element differed by 0.01 e in the median, and by about 0.3 e at most, in perchlorates, where our DFT code's match a calculation with all the electrons."}, "notes": ["Sites are numbered by element in the order of the structure's list, and are given only where an element's atoms differ by 0.05 e or more.", "A Bader charge is not an oxidation state: in a salt it's usually smaller, and in an alloy it also counts how the atoms share the space.", "Our own script averages the atoms' charges, and gives any maximum of the density on a bond between two like atoms of a non-metal or metalloid to those atoms.", "Electrons between the atoms, as in an electride, count as an atom's unless the density has a maximum there.", "The values leave out spin–orbit coupling."], "structure": {"cell": {"a": 3.273, "c": 13.62}, "sites": [["Nb", "2d", "1/3", "2/3", 0.0833], ["Nb", "2d", "1/3", "2/3", 0.4209], ["Sn", "2d", "1/3", "2/3", 0.7476], ["C", "1a", 0, 0, 0], ["N", "1b", 0, 0, 0.5]], "relaxed_in": "r²SCAN", "starting_structure": "a calculated one from the Open Quantum Materials Database"}, "values": {"mean_charges_e": {"Nb": 1.25, "Sn": -0.67, "C": -1.89, "N": -1.76}, "charges_of_unlike_sites_e": {"Nb1": 1.28, "Nb2": 1.22}, "mean_basin_volumes_Å3": {"Nb": 14.0, "Sn": 24.2, "C": 11.7, "N": 10.3}}, "ground_state": {"method": "r²SCAN", "program": "our DFT code", "energy_above_hull_meV_per_atom": 76, "magnetic_order": "none"}, "run_times": {"this_property": ["Our DFT code, r²SCAN single point with Bader charges (8 atoms, 900 k-points): 15 s on 4 vCPUs (AMD EPYC)."]}}